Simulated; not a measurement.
{"formula": "Bi2O2Te0.5Se0.5", "space_group": "I4/mmm", "property": "random alloy", "of": {"alloy": "Bi2O2Te1-xSex", "x": 0.5}, "method": {"name": "r²SCAN on a special quasirandom cell of 120 atoms, at 0 K and without the entropy of mixing; the gap is HSE06's without spin–orbit coupling, self-consistent on one k-point, plus what a dense mesh adds in the end members, and with degenerate band edges averaged", "program": "The DFT code, and icet 4.0 for the arrangement", "known_error": "In our tests on 56 compounds of Tl, Pb or Bi, HSE06 without spin–orbit coupling missed the measured gap by 0.5 eV on average, and was usually too wide."}, "notes": ["Our list of phases has no other structure of this formula, so none was compared.", "Coordinates of k are in the reciprocal axes of the conventional cell."], "caution": "Some of these results are doubtful; see the notes after them.", "structure": {"cell": {"a": 3.954, "c": 12.636}, "sites": [["Bi", "4e", 0, 0, 0.3484], ["O", "4d", 0, 0.5, 0.25], [{"Te": 0.5, "Se": 0.5}, "2a", 0, 0, 0]], "relaxed_in": "r²SCAN", "starting_structure": "one between the relaxed Bi2O2Te and Bi2O2Se, both begun in the structure of Bi2O2Te, which is a calculated one from the Materials Project"}, "values": {"band_gap_eV": 0.82, "band_gap_with_spin_orbit_eV": null, "gap_type": "indirect", "valence_top_at": "near k = (0.52, 0, 0)", "conduction_bottom_at": "Γ", "gaps_to_the_conduction_edge_at_other_points_eV": {"zone-boundary point k = (0.5, 0.5, 0)": 1.07}, "bowing_at_this_x_eV": null, "end_members_gaps_in_this_structure_eV": {"Bi2O2Te": 0.3, "Bi2O2Se": 1.09}, "mixing_energy_meV_per_atom": 5.9, "interaction_parameter_eV_per_shared_site": 0.119, "formation_energy_eV_per_atom": -0.995, "density_g_per_cm3": 9.3, "volume_Å3_per_atom": 19.76, "volume_above_vegards_law_percent": 1.5}, "ground_state": {"method": "r²SCAN", "program": "dft", "energy_above_hull_meV_per_atom": 6}, "notes_on_the_results": {"notes": ["The cell didn't keep the structure that is given, since the atoms of one kind of site moved 0.09 Å together, so its values are those of a distorted form.", "The gap lies 0.1 eV above the line between the end members', which may come from a distortion that they weren't free to make, or from so small a cell's lack of the clusters that would narrow it.", "The gap with spin–orbit coupling has no value, since an end member's gap in r²SCAN is too narrow for the coupling's change to be told. Taken as it stands, the coupling's change of −0.24 eV would give 0.58 eV.", "The bowing has no value, since the cell left the end members' symmetry. Taken as they stand, the gaps would give −0.45 eV.", "The structure is the supercell's average, in Bi2O2Te's symmetry, and the atoms lie up to 0.31 Å from its sites. A learned potential took the relaxation's first steps, and DFT finished it.", "The formation energy is relative to rhombohedral Bi, O₂ molecules, trigonal Te and trigonal Se."]}, "run_times": {"this_property": ["r²SCAN single point, 7 runs (5 atoms): from 3 s (147 k-points) to 9 s (192 k-points) on 4 vCPUs (AMD EPYC), summing to 42 s.", "r²SCAN relaxation, 4 runs (5 atoms): from 7 s (200 k-points, 5 steps) to 9 s (400 k-points, 3 steps) on 4 vCPUs (AMD EPYC), summing to 32 s.", "r²SCAN relaxation (120 atoms, 2×2×2 k-mesh, 10 steps): 6.2 min on 16 vCPUs (AMD EPYC).", "r²SCAN single point with band energies, 6 runs (5 atoms): from 5 s (24 k-points, bands at 6 k-points) to 9 s (243 k-points, bands at 129 k-points) on 4 vCPUs (AMD EPYC), summing to 40 s.", "r²SCAN single point with band energies (120 atoms, 1 k-point, bands at 11 k-points): 1.7 min on 16 vCPUs (AMD EPYC).", "r²SCAN+SOC single point with band energies, 3 runs (5 atoms): from 8 s (147 k-points, bands at 9 k-points) to 10 s (24 k-points, bands at 6 k-points) on 4 vCPUs (AMD EPYC), summing to 27 s.", "The learned potential PET-MAD, first guess at the structure, which DFT may not use (5 atoms): 16 s on 4 vCPUs (AMD EPYC).", "The learned potential PET-MAD, relaxations of the shaken end members, with the choice of their supercell (120 atoms): 65 s on 4 vCPUs (AMD EPYC).", "HSE06 single point with band energies, 4 runs (5 atoms, bands at 6 k-points): from 16 s (24 k-points) to 20 s (147 k-points) on 16 vCPUs (AMD EPYC), summing to 70 s.", "icet and the learned potential PET-MAD, search for a special quasirandom structure, and its relaxation to start DFT from (120 atoms): 81 s on 4 vCPUs (AMD EPYC).", "HSE06 single point with unfolded bands (120 atoms, 1 k-point, bands at 4 k-points): 73 min on 32 vCPUs (AMD EPYC).", "Together these used 42 vCPU-hours.", "Of these, the runs added for a random alloy's supercell (methods run: r²SCAN, a learned potential, HSE06, r²SCAN+SOC) used 42 vCPU-hours.", "A calculation may also rest on runs that weren't added for it.", "Its runs, timed or not, include those on its pure end members."]}}